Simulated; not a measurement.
{"formula": "Y3ScSb2", "space_group": "Ibam", "property": "pair of antisites", "of": {"defect": "Sc and Y on each other's sites", "charge": 0}, "method": {"name": "r²SCAN+rVV10 supercell, relaxed in a fixed cell", "program": "dft", "known_error": "It wasn't checked against measurement; in our tests larger cells changed it by up to 0.52 eV, and may change it by more where the two atoms aren't neighbours or leave their sites."}, "notes": ["Two nearby atoms of unlike elements, from among Sb, Sc and Y, were exchanged in a ferromagnetic supercell of 48 atoms that repeats every 9.4 Å, and all atoms were relaxed in the fixed cell.", "An element's sites are numbered in the order in which the structure lists them.", "The values leave out spin–orbit coupling."], "caution": "The crystal's structure or ground state is in some doubt; see the notes after the results.", "structure": {"cell": {"a": 6.209, "b": 16.628, "c": 6.217}, "sites": [["Y", "4a", 0, 0, 0.25], ["Y", "8j", 0.2497, 0.1756, 0], ["Sc", "4b", 0.5, 0, 0.25], ["Sb", "8j", 0.2442, 0.3635, 0]], "relaxed_in": "r²SCAN+rVV10", "starting_structure": "a calculated one from the Alexandria database"}, "values": {"energy_to_exchange_two_nearby_atoms_eV": -0.11}, "ground_state": {"method": "r²SCAN+rVV10", "program": "dft", "energy_above_hull_meV_per_atom": 13, "magnetic_order": "ferromagnetic", "kind_of_order_is_decided_in_this_method": false}, "notes_on_the_results": {"notes": ["The cheapest pair is Sc–Y1 (3.10 Å), whose exchange takes −0.11 eV. Since that is below zero, the crystal is lower with some atoms exchanged than in this order.", "The mean distance to the atoms that were nearest to each site goes from 3.12 to 3.17 Å with Y on Sc's site (1 Y, 3 Sc and 4 Sb) and from 3.14 to 3.11 Å with Sc on Y1's site (3 Y, 1 Sc and 4 Sb, which end at 3.00 to 3.20 Å).", "The exchanged atoms' moments: Sc +0.4 μB, against +0.3 on its own site. Each is counted in a sphere whose size follows the atom's shortest bond, so part of a change can come from that. It changes the crystal's net moment by +0.13 μB.", "A learned potential (PET-OMat) gave DFT its first guesses, and found no other low minimum by pushing the atoms around this pair, leaving aside any in which it goes back. Also relaxed: Sc–Y2 (3.65 Å), 0.72 eV higher. That comparison is only on the relaxation's coarser k-points. Further pairs were relaxed only with that potential, which puts Sb–Y1 (3.18 Å), Sb–Sc (3.14 Å), Sb–Y2 (3.21 Å) and 3 more higher, though it can misrank them.", "The remaining notes are on the crystal's structure and ground state.", "The magnetic order is undecided, since the lowest states are too close to rank with confidence. DFT often gives a metal weak moments that the real one lacks, so this one's may not be real."]}, "run_times": {"this_property": ["The learned potential PET-OMat, relaxations of a supercell with an antisite pair (48 atoms, 8 defect positions): 26 s on 16 vCPUs (AMD EPYC).", "r²SCAN+rVV10 relaxation in a fixed cell, 3 runs (48 atoms, 18 k-points, spin-polarised, 4 steps): 2.2 to 8.4 min each on 16 vCPUs, summing to 14 min.", "r²SCAN+rVV10 single point, 6 runs (spin-polarised): from 1.9 min (48 atoms, 18 k-points) to 15 min (48 atoms, 120 k-points) on 16 vCPUs, summing to 28 min.", "r²SCAN+rVV10 single point (12 atoms, 72 k-points, spin-polarised): 55 s on 4 vCPUs (Intel Xeon).", "Together these used 11 vCPU-hours.", "Its runs, timed or not, include those on the perfect crystal."]}}